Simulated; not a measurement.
{"material": "amorphous SiO₂/largely crystalline HfO₂ with an oxide layer of Te, at 10.9×10¹⁴ cations/cm²", "family": "thinner and thicker dipole layers between amorphous silica and largely crystalline hafnia", "design": {"dopant": "Te", "codopant": null, "share": 50, "cations": 12}, "added_cations_1e14_per_cm2": {"Te": 10.88}, "method": "Learned potentials made this structure. NEP89 quenched the two films, and PET-MAD relaxed them, and then, with every mass set to 25 u, melted the middle of the stack at 5000 K, held it at 3200 K for 4.5 ps, cooled it to 1400 K in 9 ps and then to 100 K, and relaxed it. r²SCAN at 500 eV (PAW, Γ point, dipole correction) then relaxed it for up to 12 steps, towards 0.12 eV/Å. Atoms tagged 0 stayed where the potentials put them, and those tagged 2 moved as one body. The undoped stacks' and crystalline oxides' values were calculated beforehand in the DFT code, with the same PAW files. A threshold shift is the vacuum step of a blank, which is the same stack with a layer of HfO₂, less this stack's. The blank's layer has as many cations as this one. What HSE06 adds to the blank is taken from a blank with eight. No cell was tested for whether bonds still join the silica to the hafnia.", "check_against_measurements": "At this dose the method failed its check. With La, Al and Y, mean shifts from the blank were 0.37 V off, where predicting no shift gives 0.29, though the three came out in the measured order. From the stack with no layer, which wasn't the check's zero, they were 0.20 V off. The measured values were interpolated or scaled from other doses, and the other elements and quantities are unchecked at this one. No measured shift was compared for Te.", "limits": "There is no silicon channel, gate metal or fixed charge, and the layer was put at the interface by hand. The potentials have no explicit long-range electrostatics. PET-MAD's energies favour large dipoles more than r²SCAN's do, so it probably exaggerates differences between layers. The slab's free faces can set its gap. The melt's height is fixed by an assumed volume for each oxide, which the added thickness mostly repeats.", "note": "This is one small glass. Its step scatters from glass to glass by 0.6 to 1.2 V, depending on the layer, so only the mean of many is a prediction. A state's shares are as the DFT code divides it among the atoms, and another division would give other shares.", "zero_of_the_shifts": "The blank only adds HfO₂ to HfO₂, which should shift nothing, yet its vacuum step lies 0.41 ± 0.05 V from that of the stack with no layer, for an unknown cause. So the zero of these shifts is unsure by about that much, and those from the blank were mostly more negative than the measured ones.", "threshold_shift_of_all_cells_V": {"mean": -0.941, "standard_error": 0.08, "cells": 128, "mean_from_the_stack_with_no_layer": -0.531}, "r2SCAN": {"vacuum_step_hafnia_less_silica_eV": -1.37, "slab_gap_eV": 3.13, "highest_filled_state_shares": {"O": 0.83, "Si": 0.0, "Hf": 0.01, "Te": 0.16}, "lowest_empty_state_shares": {"O": 0.44, "Si": 0.0, "Hf": 0.05, "Te": 0.51}, "threshold_shift_V": -0.386, "largest_force_left_eV_per_angstrom": 0.11, "dopants": {"Te": {"effective_coordination_number": 3.35, "oxygen_bond_angstrom": 1.935, "share_of_its_oxygens_on_Si": 0.29, "share_of_its_oxygens_on_Hf": 0.29}}, "Si_O_Si_bridges": 44, "oxygens_on_one_Si": 9, "O_O_bonds": 0}, "structure_from_the_learned_potentials": {"cell_angstrom": [10.5, 10.5, 32.0], "elements": "O O O O O O O O O Si O O Si Si O Si Si Si O O O O O O O Si O O O O O Si O O O O O O O O O O Si Si Si O Si O O O Si O O O Si Si O O Si Si Si O Si O Si Si O O Si O Si Si O Hf O O Hf Hf Hf O O Hf Hf O O O O Hf O O O O Hf Hf Hf Hf Hf O O O O Hf Hf O O O Hf O Hf O O O Hf Hf O O Hf O O Hf O Hf O O O Hf Hf O O O O O O Hf O O O O O O O O O O Te Te O O O O O Te O O O O Te O O O Te O Te O O Te O O Te O O Te O O O Te Te Te O O", "tags": "011011101101010001010010001001110010000111001101111111010001000001001111211122121221111211221111112221122222122211212222221212211111221222121111111111111111111111111111111111111111", "positions_angstrom": [[2.528, 2.356, 7.899], [2.484, 8.318, 11.177], [6.607, 10.182, 12.373], [9.384, 2.866, 5.626], [9.89, 6.796, 17.082], [10.401, 6.072, 12.074], [1.736, 4.876, 13.5], [5.701, 1.542, 8.284], [2.409, 1.882, 12.439], [2.485, 8.666, 9.578], [9.777, 0.232, 5.896], [10.018, 7.945, 10.261], [1.121, 2.605, 8.673], [9.831, 10.009, 12.519], [4.651, 5.591, 5.356], [5.046, 5.304, 8.511], [5.757, 1.38, 6.672], [10.244, 9.477, 9.734], [10.267, 6.33, 7.712], [5.268, 6.476, 15.55], [6.161, 8.542, 8.014], [0.676, 4.146, 8.516], [0.724, 9.269, 12.89], [8.3, 8.687, 6.344], [2.06, 7.514, 8.497], [2.782, 2.344, 6.28], [3.228, 10.028, 13.205], [6.246, 7.569, 5.571], [6.214, 5.723, 7.479], [6.096, 7.842, 13.217], [1.322, 9.789, 9.443], [9.322, 6.648, 10.972], [2.756, 3.814, 5.592], [6.211, 10.37, 6.197], [6.37, 1.884, 10.811], [10.495, 1.789, 7.832], [9.468, 9.701, 8.35], [2.093, 6.323, 6.187], [4.251, 1.66, 6.058], [4.009, 9.092, 9.291], [1.291, 2.27, 10.221], [6.323, 8.572, 10.607], [6.706, 8.83, 6.517], [8.045, 3.649, 6.213], [2.266, 8.8, 12.726], [3.905, 1.938, 10.216], [3.29, 5.213, 6.175], [7.909, 7.015, 11.646], [4.637, 5.315, 13.191], [4.892, 6.623, 9.466], [3.435, 1.123, 13.413], [5.469, 3.974, 9.361], [2.644, 7.512, 13.622], [8.81, 8.376, 21.045], [1.117, 7.121, 7.226], [6.355, 1.247, 12.306], [1.428, 1.684, 5.632], [7.371, 4.934, 5.384], [9.78, 4.975, 8.478], [2.669, 2.589, 11.019], [6.162, 5.963, 5.874], [6.855, 2.518, 6.236], [9.676, 9.382, 6.78], [8.59, 4.231, 7.653], [10.389, 1.69, 6.2], [5.386, 8.202, 9.373], [3.717, 4.89, 7.705], [0.492, 8.458, 6.534], [7.125, 8.576, 12.069], [9.175, 5.433, 9.902], [5.361, 2.366, 9.637], [0.11, 5.075, 13.336], [3.606, 9.047, 26.644], [3.614, 4.189, 21.338], [1.884, 3.152, 21.081], [1.881, 8.349, 20.95], [1.857, 2.646, 26.213], [1.858, 7.895, 26.211], [0.106, 4.162, 21.312], [7.109, 6.606, 26.58], [3.617, 2.74, 22.813], [3.606, 5.231, 25.113], [5.357, 7.894, 26.212], [3.539, 4.836, 19.278], [10.44, 9.7, 19.114], [0.094, 0.23, 22.956], [0.098, 2.753, 22.767], [0.11, 10.481, 25.112], [8.849, 0.351, 21.011], [0.106, 8.039, 22.756], [0.105, 3.796, 26.637], [5.356, 9.361, 24.824], [1.867, 1.634, 22.532], [5.349, 1.646, 22.509], [5.367, 7.033, 22.53], [7.121, 9.547, 21.269], [7.136, 4.165, 21.292], [7.099, 0.221, 22.956], [0.108, 6.607, 26.58], [3.608, 1.356, 26.586], [1.858, 4.11, 24.822], [0.099, 9.52, 21.22], [3.596, 9.573, 21.208], [8.859, 9.365, 24.82], [1.859, 1.384, 24.632], [8.86, 6.636, 24.626], [8.857, 2.644, 26.206], [0.108, 9.048, 26.637], [8.873, 1.631, 22.512], [7.104, 3.795, 26.633], [5.354, 1.382, 24.626], [7.108, 1.355, 26.577], [8.848, 6.95, 22.488], [1.854, 7.043, 22.542], [5.357, 6.633, 24.628], [5.372, 8.373, 20.913], [5.355, 2.645, 26.207], [8.856, 4.113, 24.818], [8.863, 1.385, 24.624], [0.106, 5.23, 25.111], [1.86, 6.632, 24.628], [7.107, 10.479, 25.111], [1.862, 5.686, 20.985], [3.607, 3.798, 26.639], [5.337, 3.172, 21.044], [7.106, 5.23, 25.111], [3.607, 10.48, 25.117], [0.086, 5.486, 22.887], [7.435, 9.953, 18.936], [5.912, 8.875, 16.902], [3.66, 5.522, 22.886], [3.625, 0.239, 22.947], [1.86, 9.359, 24.82], [8.858, 7.897, 26.208], [8.883, 3.103, 20.938], [3.607, 6.605, 26.583], [0.107, 1.356, 26.583], [5.355, 4.112, 24.817], [3.621, 8.084, 22.745], [7.108, 9.046, 26.637], [7.128, 2.734, 22.742], [5.51, 5.763, 20.879], [3.334, 7.638, 16.957], [7.434, 7.06, 18.888], [9.542, 7.522, 15.396], [1.982, 2.363, 16.305], [8.632, 8.986, 12.831], [0.627, 4.39, 19.073], [9.93, 5.678, 14.663], [1.486, 0.872, 17.36], [3.498, 9.679, 19.073], [6.364, 6.147, 14.033], [7.717, 7.13, 15.314], [7.092, 8.055, 22.789], [5.374, 0.366, 20.962], [7.103, 5.479, 22.904], [9.04, 2.347, 14.214], [2.967, 4.159, 11.173], [3.055, 1.635, 14.912], [3.566, 10.103, 16.419], [3.02, 5.772, 12.325], [7.495, 2.14, 13.086], [1.826, 5.866, 19.04], [9.757, 10.44, 10.95], [10.5, 6.916, 19.53], [4.485, 8.386, 15.64], [9.857, 3.626, 13.035], [0.36, 2.572, 15.46], [9.202, 0.102, 18.028], [1.844, 0.336, 21.036], [7.101, 0.99, 16.699], [5.736, 6.013, 18.95], [9.885, 0.844, 13.469], [8.771, 5.582, 20.882], [6.733, 4.439, 19.075], [2.302, 9.408, 17.679], [9.07, 5.93, 18.769], [5.939, 0.115, 17.807], [9.286, 9.48, 16.549], [4.95, 1.551, 13.088]]}, "structure_after_r2SCAN": {"cell_angstrom": [10.5, 10.5, 32.0], "elements": "O O O O O O O O O Si O O Si Si O Si Si Si O O O O O O O Si O O O O O Si O O O O O O O O O O Si Si Si O Si O O O Si O O O Si Si O O Si Si Si O Si O Si Si O O Si O Si Si O Hf O O Hf Hf Hf O O Hf Hf O O O O Hf O O O O Hf Hf Hf Hf Hf O O O O Hf Hf O O O Hf O Hf O O O Hf Hf O O Hf O O Hf O Hf O O O Hf Hf O O O O O O Hf O O O O O O O O O O Te Te O O O O O Te O O O O Te O O O Te O Te O O Te O O Te O O Te O O O Te Te Te O O", "tags": "011011101101010001010010001001110010000111001101111111010001000001001111211122121221111211221111112221122222122211212222221212211111221222121111111111111111111111111111111111111111", "positions_angstrom": [[2.528, 2.356, 7.899], [2.482, 8.296, 11.17], [6.577, 10.136, 12.366], [9.384, 2.866, 5.626], [9.769, 6.768, 17.039], [10.383, 6.024, 12.098], [1.734, 4.816, 13.476], [5.701, 1.542, 8.284], [2.414, 1.804, 12.428], [2.484, 8.659, 9.58], [9.777, 0.232, 5.896], [10.03, 7.92, 10.268], [1.121, 2.605, 8.673], [9.819, 9.974, 12.519], [4.651, 5.591, 5.356], [5.046, 5.304, 8.511], [5.757, 1.38, 6.672], [10.239, 9.457, 9.738], [10.267, 6.33, 7.712], [5.294, 6.303, 15.419], [6.161, 8.542, 8.014], [0.676, 4.146, 8.516], [0.71, 9.224, 12.876], [8.3, 8.687, 6.344], [2.06, 7.514, 8.497], [2.782, 2.344, 6.28], [3.219, 9.97, 13.223], [6.246, 7.569, 5.571], [6.214, 5.723, 7.479], [6.051, 7.744, 13.112], [1.318, 9.778, 9.449], [9.335, 6.621, 10.981], [2.756, 3.814, 5.592], [6.211, 10.37, 6.197], [6.352, 1.867, 10.82], [10.495, 1.789, 7.832], [9.468, 9.701, 8.35], [2.093, 6.323, 6.187], [4.251, 1.66, 6.058], [4.013, 9.088, 9.302], [1.277, 2.23, 10.212], [6.37, 8.554, 10.567], [6.706, 8.83, 6.517], [8.045, 3.649, 6.213], [2.253, 8.757, 12.72], [3.898, 1.908, 10.206], [3.29, 5.213, 6.175], [7.92, 6.984, 11.65], [4.612, 5.25, 13.064], [4.888, 6.621, 9.464], [3.43, 1.067, 13.428], [5.455, 3.969, 9.366], [2.622, 7.455, 13.599], [8.856, 7.861, 20.802], [1.117, 7.121, 7.226], [6.345, 1.207, 12.309], [1.428, 1.684, 5.632], [7.371, 4.934, 5.384], [9.78, 4.975, 8.478], [2.654, 2.529, 11.017], [6.162, 5.963, 5.874], [6.855, 2.518, 6.236], [9.676, 9.382, 6.78], [8.59, 4.231, 7.653], [10.389, 1.69, 6.2], [5.389, 8.197, 9.369], [3.717, 4.89, 7.705], [0.492, 8.458, 6.534], [7.116, 8.543, 12.054], [9.185, 5.414, 9.906], [5.353, 2.356, 9.641], [0.105, 4.992, 13.336], [3.654, 8.52, 26.372], [3.666, 3.674, 21.057], [1.932, 2.636, 20.801], [1.938, 7.824, 20.69], [1.905, 2.12, 25.941], [1.906, 7.368, 25.939], [0.152, 3.648, 21.014], [7.157, 6.079, 26.308], [3.668, 2.236, 22.531], [3.654, 4.704, 24.841], [5.405, 7.368, 25.94], [3.58, 4.329, 18.985], [10.393, 9.214, 18.88], [0.13, -0.284, 22.688], [0.144, 2.252, 22.481], [0.159, 9.955, 24.841], [8.893, -0.148, 20.741], [0.157, 7.513, 22.493], [0.153, 3.27, 26.365], [5.404, 8.835, 24.552], [1.91, 1.128, 22.26], [5.4, 1.136, 22.24], [5.401, 6.514, 22.275], [7.163, 9.02, 21.011], [7.182, 3.65, 21.01], [7.149, -0.29, 22.686], [0.156, 6.081, 26.308], [3.657, 0.83, 26.314], [1.906, 3.584, 24.55], [0.152, 8.99, 20.966], [3.638, 9.054, 20.96], [8.908, 8.839, 24.548], [1.908, 0.857, 24.36], [8.909, 6.11, 24.354], [8.905, 2.118, 25.934], [0.156, 8.522, 26.366], [8.92, 1.126, 22.246], [7.152, 3.268, 26.361], [5.402, 0.856, 24.354], [7.156, 0.829, 26.305], [8.892, 6.426, 22.223], [1.905, 6.519, 22.278], [5.405, 6.107, 24.356], [5.405, 7.836, 20.636], [5.404, 2.118, 25.935], [8.905, 3.587, 24.546], [8.911, 0.859, 24.352], [0.155, 4.704, 24.839], [1.908, 6.106, 24.356], [7.156, 9.952, 24.839], [1.951, 5.169, 20.709], [3.655, 3.271, 26.367], [5.391, 2.648, 20.755], [7.154, 4.704, 24.839], [3.655, 9.953, 24.845], [0.134, 4.964, 22.594], [7.416, 9.535, 18.772], [5.859, 8.612, 16.828], [3.706, 5.0, 22.621], [3.671, -0.267, 22.678], [1.908, 8.832, 24.548], [8.907, 7.371, 25.936], [8.927, 2.592, 20.659], [3.655, 6.079, 26.311], [0.156, 0.829, 26.311], [5.403, 3.585, 24.545], [3.666, 7.57, 22.499], [7.156, 8.52, 26.365], [7.175, 2.23, 22.467], [5.516, 5.241, 20.62], [3.255, 7.439, 16.695], [7.456, 6.628, 18.744], [9.514, 7.435, 15.314], [1.948, 2.226, 16.34], [8.61, 8.961, 12.821], [0.712, 3.894, 18.758], [9.928, 5.552, 14.682], [1.529, 0.673, 17.307], [3.506, 9.25, 18.865], [6.363, 6.039, 13.877], [7.706, 7.048, 15.119], [7.126, 7.532, 22.525], [5.421, -0.153, 20.704], [7.154, 4.955, 22.626], [9.029, 2.292, 14.22], [2.924, 4.105, 11.159], [3.044, 1.589, 14.919], [3.592, 9.914, 16.277], [2.97, 5.714, 12.272], [7.504, 2.08, 13.075], [1.89, 5.363, 18.778], [9.744, 10.414, 10.952], [10.58, 6.374, 19.376], [4.5, 8.2, 15.487], [9.87, 3.538, 13.036], [0.333, 2.425, 15.493], [9.168, -0.212, 17.967], [1.874, -0.179, 20.782], [7.055, 0.737, 16.688], [5.776, 5.578, 18.72], [9.864, 0.789, 13.485], [8.796, 5.075, 20.588], [6.763, 4.012, 18.778], [2.304, 9.162, 17.461], [9.102, 5.565, 18.512], [5.905, -0.177, 17.754], [9.224, 9.347, 16.363], [4.947, 1.5, 13.113]]}, "run_times": ["melt and quench of 2 cells with the learned potential PET-MAD, 64 runs (180 atoms): 2,871 to 10,060 s each on 4 vCPUs (AMD EPYC, Intel Xeon).", "r²SCAN relaxation, 128 runs (180 atoms): 181 to 1,734 s each on 16 vCPUs (AMD EPYC, Intel Xeon).", "HSE06 single point, 4 runs (180 atoms): 1,315 to 2,470 s each on 16 vCPUs (Intel Xeon)."]}